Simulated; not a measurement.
{"material": "amorphous SiO₂/largely crystalline HfO₂ with an oxide layer of 50% Nb and 50% Tb", "family": "dipole layers between amorphous silica and largely crystalline hafnia", "design": {"dopant": "Nb", "codopant": "Tb", "share": 50}, "added_cations_1e14_per_cm2": {"Nb": 3.63, "Tb": 3.63}, "method": "Learned potentials made this structure. NEP89 quenched the two films, and PET-MAD relaxed them, and then, with every mass set to 25 u, melted the middle of the stack at 5000 K, held it at 3200 K for 4.5 ps, cooled it to 1400 K in 9 ps and then to 100 K, and relaxed it. r²SCAN in our DFT code at 500 eV (PAW, Γ point, dipole correction) then relaxed it for up to 12 steps, towards 0.12 eV/Å. Atoms tagged 0 stayed where the potentials put them, and those tagged 2 moved as one body. The undoped stacks' and crystalline oxides' values were calculated beforehand in our DFT code, with the same PAW files. A threshold shift is the vacuum step of a blank, which is the same stack with a layer of HfO₂, less this stack's. The learned potential is poor for open 4f shells, so it melted Y in place of Tb, and only the DFT relaxation tells the two apart. There Tb is trivalent, with its 4f electrons held in the core, so their levels are left out of the gap.", "check_against_measurements": "This method missed its check: for six elements, differences between mean shifts were 0.32 V off, where 0.25 was allowed and predicting no change gives 0.44. That supports a large change's direction, and not its size. The other quantities are unchecked. No measured shift was compared for Nb. No measured shift was compared for Tb.", "limits": "There is no silicon channel, gate metal or fixed charge, and the layer was put at the interface by hand. The potentials have no explicit long-range electrostatics. PET-MAD's energies favour large dipoles more than r²SCAN's do, so it probably exaggerates differences between layers. The slab's free faces can set its gap. The melt's height is fixed by an assumed volume for each oxide, which the added thickness mostly repeats.", "note": "This is one small glass. Its step scatters from glass to glass by 0.6 to 1.2 V, depending on the layer, so only the mean of many is a prediction. A state's shares are as our DFT code divides it among the atoms, and another division would give other shares.", "caution": "Some of these results are doubtful; see the notes after them.", "zero_of_the_shifts": "The blank only adds HfO₂ to HfO₂, which should shift nothing, yet its vacuum step lies 0.26 ± 0.05 V from that of the stack with no layer, for an unknown cause. So the zero of these shifts is unsure by about that much, and those from the blank were mostly more negative than the measured ones. This layer's mean shift is negative from the blank and positive from the stack with no layer, so the calculation doesn't show which way it moves a threshold.", "threshold_shift_of_all_cells_V": {"mean": -0.138, "standard_error": 0.072, "cells": 128, "mean_from_the_stack_with_no_layer": 0.127}, "r2SCAN": {"vacuum_step_hafnia_less_silica_eV": -2.023, "slab_gap_eV": 3.261, "highest_filled_state_shares": {"O": 0.94, "Si": 0.01, "Hf": 0.04, "Tb": 0.0, "Nb": 0.0}, "lowest_empty_state_shares": {"O": 0.31, "Si": 0.0, "Hf": 0.05, "Tb": 0.01, "Nb": 0.63}, "threshold_shift_V": 1.025, "largest_force_left_eV_per_angstrom": 0.078, "dopants": {"Nb": {"effective_coordination_number": 5.04, "oxygen_bond_angstrom": 1.951, "share_of_its_oxygens_on_Si": 0.36, "share_of_its_oxygens_on_Hf": 0.45}, "Tb": {"effective_coordination_number": 6.48, "oxygen_bond_angstrom": 2.359, "share_of_its_oxygens_on_Si": 0.4, "share_of_its_oxygens_on_Hf": 0.6}}, "Si_O_Si_bridges": 40, "oxygens_on_one_Si": 16, "O_O_bonds": 0}, "structure_from_the_learned_potentials": {"cell_angstrom": [10.5, 10.5, 30.0], "elements": "O O Si Si Si Si O Si O O O Si O O O O O O O O Si Si Si Si O O O O O O O Si O O O O O O Si O Si O O O Si Si Si Si O O Si Si Si O O O Si O O O O O O Si Si Si O O O O O O Hf O O O Hf O Hf O O Hf Hf O Hf O O O O Hf O Hf Hf O O O O O O O O O O O O O O O O Hf O O Hf Hf O Hf O O O O Hf Hf Hf O Hf Hf Hf Hf O O O O O O Hf O O O O Hf Hf O O Hf Tb Tb O Nb O Tb O O Nb O O O O O O Nb O O Tb O O O Nb O", "tags": "010000111110011101010010010000100010011011011011111011111011000100110000112111222221222122211122112221212111111212222112121212211211222112112121111111111111111111111111", "positions_angstrom": [[1.488, 1.186, 7.17], [3.433, 1.267, 10.272], [5.208, 3.607, 6.515], [2.001, 6.512, 8.736], [0.108, 1.765, 7.865], [2.524, 10.424, 6.945], [9.013, 2.656, 11.242], [7.319, 0.755, 14.922], [2.815, 3.423, 11.521], [3.401, 1.317, 12.948], [7.642, 2.299, 15.457], [10.142, 4.735, 8.165], [2.964, 9.984, 8.463], [8.984, 7.854, 10.479], [4.671, 9.468, 10.316], [8.435, 10.36, 14.142], [0.076, 7.246, 5.371], [7.002, 5.314, 14.904], [6.92, 10.474, 6.383], [4.866, 9.377, 12.965], [5.449, 0.636, 6.717], [6.545, 5.991, 6.656], [3.897, 4.602, 11.694], [3.738, 6.014, 6.38], [5.057, 3.62, 8.131], [6.774, 3.878, 10.13], [7.717, 6.801, 5.9], [5.443, 2.107, 6.038], [2.614, 6.814, 5.547], [1.752, 9.341, 6.013], [2.203, 7.174, 10.208], [5.653, 4.68, 9.194], [9.348, 0.839, 7.356], [1.266, 7.563, 7.739], [7.071, 9.573, 11.187], [9.539, 5.99, 7.344], [3.376, 6.123, 7.964], [1.73, 7.942, 12.94], [8.304, 4.028, 10.637], [9.103, 8.836, 6.486], [1.618, 8.45, 14.507], [0.266, 1.846, 9.429], [10.342, 3.314, 7.385], [7.816, 8.554, 18.804], [3.804, 1.783, 17.275], [9.23, 7.217, 6.3], [2.646, 1.804, 11.622], [5.594, 8.93, 11.522], [4.492, 5.052, 10.249], [9.141, 4.451, 9.352], [10.133, 1.486, 10.86], [4.172, 0.146, 9.342], [1.818, 6.824, 11.762], [4.15, 10.273, 19.446], [8.386, 5.347, 11.614], [9.001, 7.478, 13.03], [9.275, 6.714, 11.618], [7.96, 9.428, 8.58], [1.014, 1.459, 11.742], [9.405, 0.032, 10.673], [6.523, 4.466, 6.089], [3.907, 4.44, 5.952], [3.986, 0.092, 6.197], [8.344, 9.36, 10.202], [1.427, 7.761, 6.123], [8.323, 10.082, 7.154], [5.342, 1.292, 17.778], [3.037, 5.878, 12.299], [5.176, 6.732, 6.189], [1.083, 5.178, 8.776], [6.45, 5.825, 8.307], [5.37, 0.556, 8.336], [7.532, 1.754, 20.582], [3.689, 3.113, 18.256], [7.526, 4.255, 22.807], [9.312, 2.893, 20.792], [3.666, 6.474, 16.812], [9.227, 5.679, 20.942], [7.527, 8.036, 24.186], [0.531, 6.789, 22.604], [4.026, 4.261, 22.816], [5.777, 5.372, 23.09], [4.024, 8.039, 24.191], [9.287, 8.246, 20.794], [5.777, 0.127, 23.098], [0.526, 4.26, 22.816], [9.276, 1.49, 24.578], [6.797, 8.091, 14.482], [2.275, 1.495, 24.586], [4.026, 2.791, 24.21], [5.776, 1.492, 24.576], [0.535, 7.096, 20.535], [7.403, 7.129, 20.449], [3.969, 2.025, 15.679], [2.276, 9.187, 24.622], [2.276, 3.939, 24.629], [7.407, 5.716, 18.984], [7.626, 3.159, 18.987], [9.273, 3.935, 24.628], [0.529, 9.514, 22.806], [4.019, 1.542, 22.623], [5.663, 8.092, 20.144], [2.275, 6.745, 24.569], [4.347, 5.463, 15.269], [7.525, 1.537, 22.621], [2.414, 2.85, 20.522], [0.351, 0.345, 19.073], [5.76, 5.653, 20.933], [9.088, 5.032, 17.229], [5.757, 4.416, 19.169], [5.954, 1.093, 14.121], [4.014, 6.79, 22.605], [7.173, 1.921, 17.394], [0.528, 8.037, 24.191], [5.778, 9.183, 24.618], [2.276, 0.133, 23.104], [7.526, 9.51, 22.8], [5.854, 6.956, 17.09], [8.611, 7.333, 16.194], [4.025, 9.514, 22.806], [2.269, 9.744, 19.017], [0.526, 2.79, 24.21], [4.098, 1.448, 20.536], [9.278, 6.74, 24.558], [0.602, 1.84, 20.475], [9.276, 5.371, 23.09], [2.276, 5.377, 23.095], [3.966, 7.074, 20.381], [5.915, 0.507, 21.064], [5.779, 3.937, 24.628], [5.602, 2.895, 20.423], [2.192, 0.378, 20.908], [5.774, 6.743, 24.556], [0.528, 1.542, 22.623], [7.526, 2.788, 24.206], [2.244, 5.632, 20.844], [9.176, 0.319, 20.997], [9.275, 9.18, 24.616], [0.398, 5.798, 19.034], [9.292, 4.425, 19.315], [9.278, 0.127, 23.099], [3.479, 8.103, 18.245], [7.525, 6.784, 22.602], [2.171, 4.39, 19.103], [0.237, 6.767, 16.952], [5.625, 9.261, 17.941], [0.318, 6.206, 11.635], [7.369, 5.825, 16.627], [0.465, 3.26, 18.917], [5.45, 3.499, 14.821], [2.353, 9.872, 14.499], [2.246, 8.201, 20.551], [9.276, 9.625, 19.41], [0.287, 8.392, 18.671], [6.23, 4.011, 17.113], [5.066, 4.398, 12.803], [2.28, 7.451, 15.638], [7.961, 0.657, 18.864], [4.082, 5.603, 18.902], [4.157, 0.068, 14.324], [7.237, 0.035, 16.404], [2.642, 0.729, 17.636], [5.423, 6.579, 13.618], [0.088, 8.43, 15.074], [5.723, 7.35, 11.663], [4.679, 9.688, 15.852], [8.544, 8.466, 14.537], [2.068, 5.366, 17.248]]}, "structure_after_r2SCAN": {"cell_angstrom": [10.5, 10.5, 30.0], "elements": "O O Si Si Si Si O Si O O O Si O O O O O O O O Si Si Si Si O O O O O O O Si O O O O O O Si O Si O O O Si Si Si Si O O Si Si Si O O O Si O O O O O O Si Si Si O O O O O O Hf O O O Hf O Hf O O Hf Hf O Hf O O O O Hf O Hf Hf O O O O O O O O O O O O O O O O Hf O O Hf Hf O Hf O O O O Hf Hf Hf O Hf Hf Hf Hf O O O O O O Hf O O O O Hf Hf O O Hf Tb Tb O Nb O Tb O O Nb O O O O O O Nb O O Tb O O O Nb O", "tags": "010000111110011101010010010000100010011011011011111011111011000100110000112111222221222122211122112221212111111212222112121212211211222112112121111111111111111111111111", "positions_angstrom": [[1.488, 1.186, 7.17], [3.432, 1.296, 10.225], [5.208, 3.607, 6.515], [2.001, 6.512, 8.736], [0.108, 1.765, 7.865], [2.524, 10.424, 6.945], [8.995, 2.631, 11.234], [7.396, 0.714, 14.619], [2.772, 3.422, 11.52], [3.448, 1.266, 12.839], [7.649, 2.27, 15.145], [10.142, 4.735, 8.165], [2.964, 9.984, 8.463], [9.001, 7.822, 10.433], [4.66, 9.458, 10.296], [8.57, 10.372, 13.878], [0.076, 7.246, 5.371], [7.024, 5.318, 14.658], [6.92, 10.474, 6.383], [4.837, 9.152, 12.887], [5.449, 0.636, 6.717], [6.545, 5.991, 6.656], [3.86, 4.602, 11.62], [3.738, 6.014, 6.38], [5.057, 3.62, 8.131], [6.758, 3.88, 10.142], [7.717, 6.801, 5.9], [5.443, 2.107, 6.038], [2.614, 6.814, 5.547], [1.752, 9.341, 6.013], [2.217, 7.206, 10.181], [5.653, 4.68, 9.194], [9.348, 0.839, 7.356], [1.266, 7.563, 7.739], [7.076, 9.517, 11.166], [9.539, 5.99, 7.344], [3.376, 6.123, 7.964], [1.696, 7.98, 12.824], [8.299, 4.01, 10.625], [9.103, 8.836, 6.486], [1.64, 8.47, 14.384], [0.246, 1.832, 9.43], [10.342, 3.314, 7.385], [7.838, 8.498, 18.55], [3.885, 1.705, 17.051], [9.23, 7.217, 6.3], [2.631, 1.798, 11.567], [5.607, 8.833, 11.424], [4.43, 5.047, 10.177], [9.134, 4.442, 9.346], [10.12, 1.461, 10.856], [4.172, 0.146, 9.342], [1.81, 6.821, 11.704], [4.17, 10.189, 19.206], [8.4, 5.321, 11.609], [9.093, 7.446, 12.98], [9.298, 6.676, 11.562], [7.96, 9.428, 8.58], [1.012, 1.435, 11.727], [9.401, 0.003, 10.679], [6.523, 4.466, 6.089], [3.907, 4.44, 5.952], [3.986, 0.092, 6.197], [8.356, 9.331, 10.184], [1.427, 7.761, 6.123], [8.323, 10.082, 7.154], [5.421, 1.222, 17.576], [3.027, 5.884, 12.258], [5.176, 6.732, 6.189], [1.083, 5.178, 8.776], [6.45, 5.825, 8.307], [5.37, 0.556, 8.336], [7.556, 1.697, 20.281], [3.771, 3.032, 18.032], [7.551, 4.227, 22.506], [9.342, 2.848, 20.498], [3.692, 6.394, 16.593], [9.237, 5.646, 20.635], [7.552, 8.008, 23.885], [0.556, 6.761, 22.304], [4.051, 4.232, 22.516], [5.802, 5.343, 22.79], [4.049, 8.011, 23.891], [9.324, 8.217, 20.536], [5.802, 0.099, 22.798], [0.551, 4.232, 22.516], [9.301, 1.462, 24.278], [6.863, 8.127, 14.308], [2.3, 1.467, 24.285], [4.051, 2.763, 23.909], [5.801, 1.464, 24.276], [0.557, 7.049, 20.242], [7.438, 7.072, 20.159], [4.071, 1.926, 15.462], [2.301, 9.159, 24.322], [2.301, 3.911, 24.329], [7.437, 5.666, 18.678], [7.644, 3.103, 18.712], [9.298, 3.907, 24.327], [0.554, 9.486, 22.506], [4.044, 1.514, 22.322], [5.69, 8.03, 19.889], [2.3, 6.716, 24.269], [4.36, 5.357, 15.09], [7.55, 1.509, 22.32], [2.439, 2.798, 20.24], [0.388, 0.272, 18.795], [5.803, 5.595, 20.633], [9.125, 4.95, 16.949], [5.783, 4.35, 18.892], [6.009, 0.936, 13.831], [4.039, 6.762, 22.305], [7.231, 1.874, 17.099], [0.553, 8.009, 23.89], [5.803, 9.155, 24.317], [2.301, 0.105, 22.803], [7.551, 9.482, 22.499], [5.865, 6.9, 16.838], [8.63, 7.303, 16.043], [4.05, 9.486, 22.506], [2.296, 9.684, 18.766], [0.551, 2.762, 23.91], [4.132, 1.415, 20.23], [9.302, 6.712, 24.257], [0.625, 1.786, 20.176], [9.301, 5.343, 22.789], [2.301, 5.349, 22.794], [3.973, 7.038, 20.075], [5.956, 0.458, 20.752], [5.804, 3.909, 24.328], [5.64, 2.852, 20.166], [2.22, 0.343, 20.618], [5.799, 6.715, 24.256], [0.553, 1.514, 22.323], [7.551, 2.76, 23.906], [2.276, 5.592, 20.554], [9.208, 0.278, 20.702], [9.3, 9.152, 24.315], [0.437, 5.718, 18.764], [9.321, 4.362, 19.024], [9.303, 0.099, 22.799], [3.506, 8.005, 18.065], [7.55, 6.755, 22.302], [2.196, 4.326, 18.833], [0.279, 6.672, 16.682], [5.68, 9.211, 17.739], [0.338, 6.155, 11.565], [7.404, 5.791, 16.385], [0.496, 3.191, 18.628], [5.511, 3.462, 14.58], [2.38, 9.882, 14.393], [2.252, 8.165, 20.314], [9.314, 9.566, 19.134], [0.308, 8.312, 18.408], [6.285, 3.937, 16.838], [5.085, 4.409, 12.65], [2.339, 7.411, 15.431], [8.04, 0.609, 18.555], [4.107, 5.526, 18.623], [4.209, 0.002, 14.173], [7.333, -0.009, 16.105], [2.697, 0.686, 17.414], [5.401, 6.632, 13.485], [0.133, 8.453, 15.001], [5.775, 7.252, 11.471], [4.712, 9.627, 15.711], [8.6, 8.501, 14.415], [2.102, 5.259, 16.976]]}, "notes_on_the_results": {"known_limit": "Where our DFT code holds a lanthanide's 4f shell in the core, it uses pslibrary's PAW files with an added f projector. That projector was set by agreement with VASP, so a repeat in VASP isn't wholly independent. "}, "run_times": ["melt and quench of 2 cells with the learned potential PET-MAD, 64 runs (168 atoms): 2,110 to 5,756 s each on 4 vCPUs (AMD EPYC, Intel Xeon).", "r²SCAN relaxation in our DFT code, 128 runs (168 atoms): 141 to 1,227 s each on 16 vCPUs (AMD EPYC, Intel Xeon).", "HSE06 single point in our DFT code, 4 runs (168 atoms): 643 to 1,823 s each on 16 vCPUs (AMD EPYC, Intel Xeon)."]}